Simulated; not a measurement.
{"formula": "Ba2PdPtAu6", "space_group": "C2/m", "property": "orbital make-up of the electronic states", "method": {"name": "r²SCAN, with Löwdin's projections of the states", "program": "our DFT code", "known_error": "In our tests on 61 crystals, our DFT code and VASP agreed within 0.05 eV on a centre and 1 point on a share nine times in ten, but another choice of orbitals often changes a share by 10 to 60% of itself, and typically moves a centre by 0.1 eV, or by 0.3 for an early metal's d and 0.7 for a metal's p."}, "notes": ["Our DFT code projects the states on free atoms' orbitals, made orthogonal by Löwdin's method, and our own script averages over energy, so counts and shares are approximate.", "A shell's centre is the mean energy of the middle 80% of its filled states, over all its element's atoms, and its marks are the means around their 10% and 90% points. Its count includes its share of the bonds, so a formally empty shell has one too.", "Energies are from the Fermi level, and states are counted down to −12 eV, or −17 for Ba 5p. A shell may have gaps between its marks, so its centre is a mean and needn't be a level. Weight in a distant band can pull a mark far out, and the centre too.", "Densities of states are of both spins, and are converged to about 5%, except beside narrow peaks and in dips. Those at the Fermi level are averaged over about 0.1 eV, so beside a steep edge they take in its tail.", "The empty d shell of Ba is projected on for the shares, and not for the counts.", "The d shell of Ba is wide enough to take in part of the neighbours' states, so its weight at the Fermi level can be too high.", "These states are calculated without spin–orbit coupling, which would split Au 5d, Ba 5p and Pt 5d."], "caution": "Some of these results are doubtful; see the notes after them.", "structure": {"cell": {"a": 13.261, "b": 5.53, "c": 9.41, "beta": 134.9}, "sites": [["Ba", "4i", 0.4564, 0, 0.2084], ["Pd", "2a", 0, 0, 0], ["Pt", "2c", 0, 0, 0.5], ["Au", "4i", 0.1375, 0, 0.3865], ["Au", "8j", 0.2496, 0.2503, 0.7363]], "relaxed_in": "r²SCAN", "starting_structure": "a calculated one from the Alexandria database"}, "values": {"filled_shells": {"Ba 5p": {"electrons_per_atom": 6.0, "centre_eV": -13.82, "lower_mark_eV": -13.9, "upper_mark_eV": -13.7}, "Pd 4d": {"electrons_per_atom": 9.5, "centre_eV": -2.35, "lower_mark_eV": -4.8, "upper_mark_eV": -1.4}, "Pt 5d": {"electrons_per_atom": 9.3, "centre_eV": -2.58, "lower_mark_eV": -5.3, "upper_mark_eV": -1.3}, "Au 5d": {"electrons_per_atom": 9.8, "centre_eV": -4.44, "lower_mark_eV": -6.0, "upper_mark_eV": -2.6}}, "states_at_the_fermi_level_per_eV_per_atom": 0.25, "mean_states_per_eV_per_atom_in_ranges_from_the_fermi_level": {"−1.5 to 0 eV": 0.36, "−0.3 to 0 eV": 0.28, "0 to 0.3 eV": 0.24, "0 to 1.5 eV": 0.4}, "shares_at_the_fermi_level_percent": {"Ba 5d": 14, "Au 5d": 14, "Pt 5d": 10, "Pd 4d": 8, "the rest": 54}, "states_at_the_fermi_level_per_eV_per_atom_of_its_element": {"Ba 5d": 0.18, "Pd 4d": 0.21, "Pt 5d": 0.25, "Au 5d": 0.057}}, "ground_state": {"method": "r²SCAN", "program": "our DFT code", "energy_above_hull_meV_per_atom": 36, "magnetic_order": "none"}, "notes_on_the_results": {"notes": ["Within 1.5 eV of the Fermi level the density of states, per eV and atom and averaged over about 0.1 eV, is highest (1.03) at the lower end of that range. Within 1.5 eV of the Fermi level it is lowest (0.22) at +0.35 eV.", "The rest of the states lies in shells that aren't named, such as most elements' outer s, or in no orbital, as between the atoms. At the Fermi level it is so large that the named shells are a poor description. Most metals' empty p shells aren't projected on, so their neighbours' counts and shares take in part of that weight."]}, "run_times": {"this_property": ["Our DFT code, r²SCAN single point with density of states, 2 runs (10 atoms, 8×8×8 k-mesh, 14×14×14 k-mesh for the density of states): 1.8 to 2.0 min each on 16 vCPUs (AMD EPYC).", "Of these, the runs added for the analysis of the shells (methods run: r²SCAN) used 29 vCPU-minutes.", "Of these, the runs added for the analysis of the Fermi level (methods run: r²SCAN) used 31 vCPU-minutes.", "A calculation may also rest on runs that weren't added for it."]}}